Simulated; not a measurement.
{"formula": "Ba4CrSn3O12", "space_group": "Im-3m", "property": "effective masses", "method": {"name": "r²SCAN+U without spin–orbit coupling or phonons, as the bare bands' conductivity masses, averaged over each edge's carriers at 300 K", "program": "The DFT code and BoltzTraP2 26.3.1"}, "notes": ["The distance to the next band is the least at one k-point, among the states within 0.1 eV of the edge.", "The masses are averaged over magnetic domains.", "A density-of-states mass is that of one band with both spins which would hold as many carriers.", "The moments are held in their order, which a real crystal may have lost at 300 K. Another order, even of nearly the same energy, can halve or double a heavy mass.", "The calculated cell is nearly 4 copies of a smaller one. That folds the bands, so the next band can be the same one, brought from another wavevector.", "These masses can depend strongly on the U, and with the same U two codes differed by a quarter in one of our tests. Real carriers in such a crystal may hop as small polarons, which are left out.", "The remaining notes are on the crystal's structure and ground state.", "r²SCAN+U can choose the wrong magnetic order, or give one to a crystal that really has none."], "caution": "Some of these results are doubtful; see the notes after them.", "structure": {"cell": {"a": 8.162}, "sites": [["Ba", "8c", 0.25, 0.25, 0.25], ["Cr", "2a", 0, 0, 0], ["Sn", "6b", 0, 0.5, 0.5], ["O", "12d", 0.25, 0, 0.5], ["O", "12e", 0.2418, 0, 0]], "relaxed_in": "r²SCAN+U (U = 1 eV on Cr)", "starting_structure": "a calculated one from the Alexandria database"}, "values": {"electron_mass_mₑ": 10, "electron_density_of_states_mass_mₑ": 5.7, "effective_density_of_conduction_states_at_300_K_per_cm3": 3.4e+20, "distance_to_the_next_conduction_band_of_its_spin_eV": 1.78, "distance_to_the_conduction_bottom_of_the_other_spin_eV": 1.72, "hole_mass_mₑ": 3.5, "hole_density_of_states_mass_mₑ": 3.4, "effective_density_of_valence_states_at_300_K_per_cm3": 1.5e+20, "distance_to_the_next_valence_band_of_its_spin_eV": 0.0, "distance_to_the_valence_top_of_the_other_spin_eV": 0.37}, "ground_state": {"method": "r²SCAN+U", "program": "dft", "energy_above_hull_meV_per_atom": 47, "magnetic_order": "ferromagnetic", "kind_of_order_is_decided_in_this_method": false}, "notes_on_the_results": {"notes": ["Two bands of one spin meet at the valence top, to within 5 meV.", "The gap of these bands, 0.64 eV, is well under HSE06's, 2.31, but HSE06 can overstate the gaps of such compounds, so either may be the nearer.", "The remaining notes are on the crystal's structure and ground state.", "The magnetic order is undecided, since the lowest states are too close to rank with confidence. The spins lie 7.1 Å or more apart and hardly couple, so they would be paramagnetic at all but the lowest temperatures.", "The gap depends on the order: in r²SCAN+U and on the same k-points, another state, with opposed spins and no net moment, has a gap that is 0.21 eV wider.", "In our tests on oxides of tetravalent or pentavalent Cr, so narrow a gap in r²SCAN with a U was typically a quarter of HSE06's. So it may be several times too narrow, though the only one that we could set against measurement was too wide."], "on_the_method": {"known_error": "We have no test on magnets or on bands as narrow as its electrons' and holes', whose masses depend strongly on the functional and the U, and whose real carriers often hop as small polarons."}}, "run_times": {"this_property": ["r²SCAN+U single point with band energies, 5 runs (20 atoms, 6×6×6 k-mesh, spin-polarised): from 18 s (bands at 32 k-points) to 78 s (bands at 320 k-points) on 16 vCPUs (AMD EPYC), summing to 3.7 min.", "BoltzTraP2, band interpolation and Boltzmann transport (20 atoms, 9 bands, 269 irreducible k-points): 4 s on 4 vCPUs (AMD EPYC).", "Together these used 59 vCPU-minutes."]}}